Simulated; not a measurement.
{"film": "amorphous Ga–Zn oxide (Ga:Zn = 1:5)", "defect": "a doubly ionised oxygen vacancy", "series": "Oxygen vacancies in whole cells of amorphous In–Ga–Zn oxides, from film to film", "method": "Plane-wave PAW DFT in our DFT code, at the one k-point (¼, ¼, ¼) and at the film's own fixed lattice. r²SCAN found the structures, with the middle of a smooth cutoff at 330 eV in the searches and then at 540 eV. HSE06, DD-PBE0 and HISS are single points at those structures, at 510 eV. DD-PBE0 has 1/ε∞ = 0.288 of exact exchange, by the film's calculated ε∞, and HISS is a double range-separated hybrid. An even number of electrons was relaxed without spin, and then tested for a lower magnetic state in r²SCAN, but not in the hybrids. \"HSE06, relaxed\" has each structure converged again in HSE06. The search alone was at the k-point (½, ½, ½). A site is named by the metals about its O in the perfect film. A vacancy's site is the O's place that is left over when all O are matched to those by the least movement. The vacancy was relaxed at every O, and again with each near O halfway into it. Further starts came from a learned potential, which relaxed nine hard shakes at every O, and annealed the 16 lowest sites for 16 ps at up to 900 K. The neutral vacancy was relaxed at every O and about the lowest ionised forms, with metals drawn together, but had no anneal of its own, which may raise the level. A neutral form counts only if it keeps its electrons, though one that gives them to the conduction band may lie lower. A minimum or a hop wasn't kept if its atoms that move over 0.5 Å (16 or more, for a neutral form) form a chain across the cell, and so join their own images. A glass can relax for good when it's disturbed. So at low or limiting minima the defect was undone and the film relaxed, and any gain of over 0.05 eV was added back there, and at each minimum that is nearer to that film than to the first. That test can miss a gain, so a low site may still owe some of its depth to one. It can also find a gain that a form hadn't taken, which puts that form too high. A vacancy's O was put back in its own place and in other holes, 24 of them for the lowest sites. A minimum's chain across the cell was counted from the first film. But once the search had ended, up to two refused minima of charge +2 were tested further, if they lay over 0.05 eV under the lowest and had no chain as counted from a film that had relaxed for good. Each was kept if it stayed that low after more tests for a gain, and also after allowing for its change against plain vacancies in a cell four times as large. A gain that those tests found was also added back at any kept minimum that is nearer to its film than to every earlier one. The table's energies are r²SCAN single points at 540 eV on the search's structures. An O's lowest minimum may also be one that the search for hops came upon, and the low sites were searched hardest. The cell's lowest were relaxed again at 540 eV. A linear fit of ours, of the hybrids' energies to interatomic distances, then picked any further minima of charge +2 that a hybrid might put under the lowest, and up to three of those were converged too. One was passed over if it lay in another relaxed film, or if its own or a neighbour's undoing showed a gain in r²SCAN, or by that fit one of over half its depth in a hybrid. No value is the fit's. A formation energy has the Fermi level at the same method's conduction edge, with the atoms at rest, counts O from ½O₂ and H from ½H₂, and has Kumagai and Oba's correction for a charge's images, as the mean over the cell's converged structures at that charge. The level is the Fermi level at which the lowest forms that were found at the two charges tie, wherever they lie in the cell. It's counted from that edge, so one in the gap is negative. Lengths, charges and harmonic wavenumbers are r²SCAN's. In, Ga and Zn count as bonded to O within 2.65, 2.35 and 2.5 Å, and to H within 2.45, 2.2 and 2.25. A bond to O is broken or made if it passes that by 0.15 Å on both sides.", "film's_making": "The film is modelled by 7 cubic, periodic and stoichiometric cells of 150 atoms, with no surface and no hydrogen of their own. A learned potential cooled each from a melt, at 30 K/ps from 1,900 to 700 K, at no pressure. Most compositions were cooled more slowly, but those like this one then tend to crystallise. 1 more of this film's cells was dropped for beginning to crystallise. r²SCAN relaxed the cells to zero pressure, though a cube keeps a shear stress of about 1 GPa, and aged them: it put a vacancy (neutral, and +2) or a proton at each O, or a hydride beside each metal atom, relaxed, undid that and relaxed again, and kept any form that was over 0.04 eV lower with no O–O or metal–metal bond. A wider search can still find lower ones. A sputtered or ALD film isn't made so, and its structure may differ.", "known_errors": "In six cells of different compositions, r²SCAN's search for the ionised vacancy went on with more starts at every O, about 65% more hops and a longer anneal at 1,000 K, which lowered the lowest site in two, by 0.05 and 0.15 eV (2 and 10% of the long-range barrier). None of those cells was of lowered density. A minimum that is nearer to several relaxed films than to the first takes the greatest of their gains, which may be too much. At the search's own sites every method takes r²SCAN's gain, which the lowest has in about a third of the cells. Some of a site's depth in a hybrid may be a gain of the film's that r²SCAN lacks. The remaining tests were of defects at single sites in such films. Forms in five compositions were relaxed again in cells eight times as large, in r²SCAN at the lower cutoff and with no new search. Some bare vacancies then gave their electrons to the band, and fell by 0.4 to 1.5 eV (30% of r²SCAN's gap or more), so the small cell can hold forms that a film wouldn't. They were all three neutral ones whose filled level lay within 0.3 eV of the conduction edge, three of 13 from there to 0.7, and seven of nine at +1 within 0.6, but none of 13 deeper forms. With electrons kept at the defect, 39 levels moved by 0.05 eV (root mean square; 4% of that gap), and 81 formation energies by 0.06, but 20 others, in which more than five atoms move over 0.5 Å, by 0.18 (15%). At the same structures, 16 r²SCAN levels differed in VASP by 0.04 eV, and 40 formation energies by 0.07 (root mean squares; 3 and 5% of the gap). From each method's conduction edge, 29 levels lay on average 0.57 eV higher in r²SCAN than in the RPA with G₀W₀'s edge, and 0.40 higher in HSE06 (19 and 14% of G₀W₀'s gap). DD-PBE0's and HISS's differed from the RPA's by 2 and 5% of it (root mean squares), though their gaps are 17% wider.", "lab_check": "We found no measured thermodynamic level or formation energy of this defect in an amorphous film, so those and their trends with composition are unchecked. In crystalline ZnO, each method makes the vacancy deep, with no stable +1 charge, as is observed. Its filled level's depth there was 32% (1.0 eV) less than its absorption peak's energy in HSE06, which misses our bar of 0.8 eV, and 9 to 11% less in DD-PBE0 and HISS. With no bar set, 53 neutral vacancies' filled levels in amorphous InGaZnO₄ were compared with the mean optical depths of states in two sorts of transistor, which were put down to vacancies only by comparison with DFT. On average HSE06's were 17 and 31% too shallow, DD-PBE0's 36 and 13% too deep, and HISS's within 15%. HSE06's gap of amorphous InGaZnO₄ is 21% under measured ones, and DD-PBE0's and HISS's are 8 to 9% over.", "cell": {"name": "cell 3", "atoms": "Ga12 Zn60 O78", "side_Å": 12.41, "film's_density_g/cm³": 5.27, "defects_per_cm³": "5e+20"}, "table_in_r²SCAN": {"columns": "the O that was taken out and its metals; after a plain relaxation, the O whose place is vacant, the furthest move of an atom in Å and the energy; and the energy of the lowest minimum that was found with the first O's place vacant. Energies are in eV, over the table's lowest.", "rows": ["72 Zn3 72 0.9 1.78 1.78", "73 GaZn3 73 1.0 0.53 0.53", "74 Zn4 74 0.8 2.40 2.12", "75 Zn4 75 0.7 1.09 0.00", "76 GaZn3 76 1.0 2.73 2.69", "77 GaZn2 77 0.9 1.15 1.15", "78 Zn4 78 1.0 1.64 1.11", "79 GaZn3 79 0.8 1.99 1.99", "80 GaZn3 80 0.6 1.23 0.97", "81 Ga2Zn2 81 0.6 3.35 3.35", "82 Zn4 82 1.1 0.82 0.75", "83 Zn4 83 0.7 0.96 0.70", "84 Ga2Zn 84 1.3 1.49 1.49", "85 GaZn2 85 0.6 2.75 2.75", "86 Zn4 86 1.2 1.41 1.25", "87 Zn4 87 0.8 2.34 2.34", "88 GaZn3 88 1.5 2.40 2.40", "89 GaZn2 89 1.8 1.60 1.60", "90 Zn4 90 1.0 0.62 0.52", "91 Zn4 91 1.2 1.78 1.78", "92 GaZn3 92 0.7 1.51 1.51", "93 Zn4 93 0.8 1.53 1.32", "94 Zn3 94 1.2 0.58 0.55", "95 Ga3 95 0.9 1.90 1.90", "96 Zn4 96 0.7 0.67 0.67", "97 Zn4 97 1.2 1.88 1.88", "98 Zn4 98 0.6 2.21 2.01", "99 Zn5 99 1.0 0.39 0.39", "100 Zn4 100 0.5 2.35 2.24", "101 Zn4 101 0.5 2.42 1.93", "102 Ga2Zn 102 1.1 1.67 1.67", "103 Zn4 103 0.6 1.49 1.44", "104 Zn4 104 1.2 1.70 0.91", "105 Zn4 105 0.8 1.09 1.01", "106 GaZn2 106 0.6 1.76 1.75", "107 GaZn3 107 0.8 1.68 1.68", "108 GaZn3 108 1.1 1.41 1.36", "109 GaZn3 109 1.1 2.84 2.13", "110 GaZn3 110 0.5 1.53 1.47", "111 GaZn3 99 1.9 0.39 1.25", "112 GaZn3 112 1.0 1.34 1.24", "113 Ga2Zn2 113 1.3 2.53 2.53", "114 Zn4 114 0.7 1.53 1.53", "115 Ga2Zn 115 1.2 2.62 2.43", "116 Zn4 116 0.8 0.50 0.34", "117 GaZn3 117 1.5 2.07 2.07", "118 Zn4 118 1.0 2.53 1.15", "119 GaZn2 119 0.8 1.99 1.33", "120 GaZn3 120 1.0 0.63 0.24", "121 Zn4 121 0.9 0.95 0.86", "122 Zn3 122 0.7 1.29 1.15", "123 Zn4 123 0.7 1.18 1.16", "124 GaZn3 124 0.8 1.54 1.54", "125 GaZn3 125 0.5 2.62 2.62", "126 Zn4 126 1.0 1.92 0.80", "127 Zn4 127 0.6 1.73 1.32", "128 GaZn3 128 0.7 1.77 1.77", "129 Zn5 129 0.5 1.30 1.25", "130 Zn4 130 1.4 2.22 2.22", "131 GaZn3 131 1.4 2.13 2.13", "132 GaZn2 120 1.9 0.47 none", "133 GaZn3 133 0.5 3.12 2.89", "134 GaZn2 134 1.4 1.33 1.33", "135 GaZn3 135 1.0 1.83 1.83", "136 GaZn3 136 0.7 2.29 1.26", "137 GaZn3 137 1.2 2.48 2.08", "138 GaZn3 138 1.0 1.65 1.61", "139 GaZn2 139 0.6 1.81 1.62", "140 GaZn3 140 0.7 1.08 0.81", "141 Zn3 141 1.2 1.78 1.62", "142 GaZn3 142 1.4 2.11 1.27", "143 GaZn3 143 0.5 2.10 1.92", "144 Zn4 144 1.3 1.60 1.60", "145 Zn4 145 0.6 2.27 2.27", "146 GaZn3 146 1.3 0.91 0.73", "147 Zn4 147 0.9 0.82 0.19", "148 GaZn3 148 1.0 3.15 3.03", "149 Zn4 149 0.5 2.66 2.13"], "after_a_plain_relaxation": {"mean_eV": 1.7, "standard_deviation_eV": 0.7, "mean_by_metals_eV": {"Zn3": "1.36 at 4 sites", "GaZn2": "1.61 at 8 sites", "Zn4": "1.61 at 30 sites", "GaZn3": "1.82 at 28 sites", "Ga2Zn": "1.93 at 3 sites"}}}, "cell's_gap_eV": {"r²SCAN": 1.32, "HSE06": 2.51, "DD-PBE0": 3.58, "HISS": 3.39, "HSE06, relaxed": 2.53}, "lowest_at_charge_+2": [{"site": "O 75 (Zn4)", "its_metals_in_the_perfect_film_(and_how_many_O_each_has)": "Zn at 1.93 Å (4 O), Zn at 1.96 Å (4 O), Zn at 1.99 Å (4 O), Zn at 2.01 Å (4 O)", "film's_change": {"furthest_move": "Zn by 2.50 Å", "move_over_0.5_Å": "10 Zn and 8 O", "bonds_broken": "17 Zn–O", "bonds_made": "12 Zn–O"}, "atoms_within_3.5_Å_xyz": "Zn -1.87 0.38 -0.08; Zn 1.91 0.72 -1.21; O -1.58 -1.01 -1.55; Zn 1.96 -1.27 1.09; O 0.34 -2.00 1.88; O -1.43 2.14 1.14; O 1.35 1.17 2.38; O 1.66 -0.65 -2.43; O 3.01 0.15 0.28; O -2.73 -0.41 1.44; O 1.62 2.57 -0.77; Zn -0.17 -1.02 -2.98; Zn -1.69 -1.98 1.96; Ga 0.05 2.42 2.24; O 1.94 -2.84 -0.26", "formation_energy_eV": {"r²SCAN": 2.66, "HSE06": 2.97, "DD-PBE0": 4.02, "HISS": 4.19, "HSE06, relaxed": 2.98}}, {"site": "O 75 (Zn4)", "its_metals_in_the_perfect_film_(and_how_many_O_each_has)": "Zn at 1.93 Å (4 O), Zn at 1.96 Å (4 O), Zn at 1.99 Å (4 O), Zn at 2.01 Å (4 O)", "film's_change": {"furthest_move": "Zn by 2.52 Å", "move_over_0.5_Å": "8 Zn and 9 O", "bonds_broken": "14 Zn–O", "bonds_made": "11 Zn–O"}, "atoms_within_3.5_Å_xyz": "Zn -1.85 0.44 -0.06; O -1.54 -1.01 -1.51; Zn 1.93 0.74 -1.24; Zn 1.94 -1.27 1.08; O 0.33 -2.00 1.88; O -1.44 2.11 1.16; O 2.96 0.18 0.30; O 1.67 -0.63 -2.46; O 1.32 1.24 2.45; O -2.74 -0.42 1.41; Zn -0.17 -1.03 -2.98; O 1.66 2.60 -0.85; Zn -1.71 -1.98 1.95; Ga 0.00 2.47 2.29; O 1.92 -2.83 -0.27", "formation_energy_eV": {"r²SCAN": 2.82, "HSE06": 3.15, "DD-PBE0": 4.2, "HISS": 4.36, "HSE06, relaxed": 3.17}}], "lowest_at_charge_0,_from_198_starts": [{"site": "O 118 (Zn4)", "trapped_electrons": {"in_a_bond_whose_level_is_mixed_with_r²SCAN's_highest_valence_state,_or_lies_under_it": "Zn with 2 O (and gains 0.62 e), Zn with 3 O (and gains 0.34 e)", "closest_of_those_metals": "Zn–Zn at 2.41 Å, against 3.12 in the perfect film"}, "film's_change": {"furthest_move": "Zn by 0.63 Å", "move_over_0.5_Å": "1 Zn and 2 O", "bonds_broken": "3 Zn–O", "bonds_made": "2 Zn–O"}, "atoms_within_3.5_Å_xyz": "Zn -1.53 -0.32 0.32; Zn 0.35 -1.43 -0.70; Zn -0.15 1.23 -1.08; O 2.18 -1.33 -0.06; O 1.75 1.49 -1.29; Zn 2.63 0.62 0.25; O 1.98 0.37 2.17; O -2.85 1.09 -0.18; O -0.73 3.08 -0.57; O 0.14 -1.65 -2.76; Zn 0.33 0.97 3.06; O -1.12 1.27 -2.82; O -2.77 -0.96 1.66; O -1.39 1.77 2.53; Zn -2.04 2.62 0.81; O 0.24 -3.39 -0.56", "formation_energy_eV": {"r²SCAN": 2.62, "HSE06": 2.47, "DD-PBE0": 2.54, "HISS": 2.83, "HSE06, relaxed": 2.46}}, {"site": "O 118 (Zn4)", "trapped_electrons": {"in_a_bond_whose_level_is_mixed_with_r²SCAN's_highest_valence_state,_or_lies_under_it": "Zn with 2 O (and gains 0.61 e), Zn with 3 O (and gains 0.35 e)", "closest_of_those_metals": "Zn–Zn at 2.42 Å, against 3.12 in the perfect film"}, "film's_change": {"furthest_move": "Zn by 0.61 Å", "move_over_0.5_Å": "1 Zn and 1 O", "bonds_broken": "1 Zn–O", "bonds_made": "1 Zn–O"}, "atoms_within_3.5_Å_xyz": "Zn -1.52 -0.31 0.37; Zn 0.34 -1.43 -0.69; Zn -0.16 1.23 -1.06; O 2.18 -1.33 -0.06; O 1.75 1.49 -1.28; Zn 2.62 0.61 0.26; O 1.98 0.35 2.20; O -2.86 1.07 -0.17; O 0.13 -1.64 -2.75; O -0.72 3.08 -0.57; Zn 0.34 0.96 3.07; O -1.13 1.26 -2.81; O -1.36 1.80 2.49; O -2.74 -0.95 1.72; Zn -2.05 2.60 0.81; O 0.25 -3.39 -0.55", "formation_energy_eV": {"r²SCAN": 2.65, "HSE06": 2.5, "DD-PBE0": 2.58, "HISS": 2.88, "HSE06, relaxed": 2.49}}], "level_(+2/0)_from_the_conduction_edge_eV": {"r²SCAN": -0.02, "HSE06": -0.25, "DD-PBE0": -0.74, "HISS": -0.68, "HSE06, relaxed": -0.26}, "methods_agree_on_its_sign": true, "notes": ["The defect was undone at 67 minima of charge +2, and the film gained under 0.05 eV at each."], "run_times": ["rough r²SCAN relaxations of a search, in our DFT code, 103 runs (149 to 150 atoms): 53 to 1,337 s each on 4 vCPUs (AMD EPYC, Intel Xeon).", "relaxations with a learned potential, and not DFT, 2 runs (149 atoms): 56 to 57 s each on one shared H100.", "anneals by molecular dynamics, and relaxations with a learned potential, and not DFT, 2 runs (149 atoms): 286 to 299 s each on one shared H100.", "r²SCAN single points at the search's sites, with the search for lower states, in our DFT code, 6 runs (149 atoms): 20 to 101 s each on one H100.", "r²SCAN relaxation and single point, in our DFT code, 8 runs (149 to 150 atoms): 153 to 413 s each on 8 vCPUs (AMD EPYC, Intel Xeon).", "single points in HSE06, DD-PBE0, HISS, with the search for lower states, in our DFT code, 20 runs (149 to 150 atoms): 36 to 68 s each on one H100.", "HSE06 relaxation and single point, in our DFT code, 8 runs (149 to 150 atoms): 19 to 34 s each on one H100.", "single points in r²SCAN, HSE06, DD-PBE0, HISS, with the search for lower states, in our DFT code (150 atoms): 154 s on one H100.", "single points in HSE06, with the search for lower states, in our DFT code (150 atoms): 33 s on one H100.", "the whole cell's rough r²SCAN force constants, by finite differences, in our DFT code, 17 runs (149 atoms): 98 to 166 s each on one H100.", "r²SCAN saddle search and single point, in our DFT code, 12 runs (149 atoms): 162 to 721 s each on 8 vCPUs (AMD EPYC, Intel Xeon).", "HSE06 saddle search and single point, in our DFT code, 12 runs (149 atoms): 21 to 27 s each on one H100.", "the molecule O₂ in each method, in our DFT code (2 atoms): 270 s on 8 vCPUs (AMD EPYC)."]}